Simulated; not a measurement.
{"formula": "C26H22N6S8", "space_group": "P-1", "property": "relaxed structure and formation energy", "method": {"name": "r²SCAN+rVV10", "program": "dft", "known_error": "On molecular and organic crystals with hydrogen in our tests, none with a Hubbard U, it put 14 formation energies 0.1 eV per atom below their measured enthalpies, and made volumes 5% too small, on average. Its competing phases and elements may have used any of our builds. Put on one zero, their energies agreed within 0.13 meV per atom in nine of ten, but about one magnetic run in fifty ended in another state."}, "notes": ["The hull is built from a list of measured and predicted phases of these elements, in the same method. Most of those were relaxed by a learned potential and then loosely by DFT, which in a few left the potential's cell as it was.", "The formation energy leaves out zero-point energy, which matters with so much hydrogen.", "The cohesive energy is relative to free atoms, and not to free molecules.", "An organic compound can lie far above the hull and still keep, since its bonds change only over high barriers.", "The groups are judged by their atoms' distances, and leave out bonds to metals.", "A label such as C1 counts that element's sites, in the structure's order.", "The formation energy is relative to graphite, H₂ molecules, N₂ molecules and orthorhombic S₈.", "Our list of phases has no other structure of this formula, so none was compared."], "caution": "Some of these results are doubtful; see the notes after them.", "values": {"formation_energy_eV_per_atom": 0.087, "energy_above_hull_meV_per_atom": 279, "cohesive_energy_eV_per_atom": 4.84, "band_gap_eV": 0.0, "states_at_fermi_level_per_eV_per_atom": 0.05, "unenhanced_sommerfeld_coefficient_mJ_per_K2_per_mol_of_atoms": 0.11, "density_g_per_cm3": 1.56, "volume_Å3_per_atom": 11.62, "magnetic_order": "none", "covalent_groups_of_non_metals_per_formula_unit": {"C10H12S4": 1, "C16H10N6S4": 1}, "dimensions_of_bonding": 0, "is_polar": false, "nearest_neighbours_Å": {"C–H": 1.09, "C–N": 1.16, "C–C": 1.35, "C–S": 1.67}, "neighbours": {"C1": "1 C at 1.38 Å and 2 S at 1.72 and 1.73 Å", "C2, C4 and C12": "2 C at 1.35 to 1.49 Å (125 to 127° apart) and 1 S at 1.73 to 1.75 Å", "C3, C7 and C13": "3 H at 1.09 to 1.10 Å and 1 C at 1.49 to 1.51 Å", "C5 and C6": "1 N at 1.16 Å and 1 C at 1.41 Å (N–C–C 175 to 177°)", "C8": "3 C (1 at 1.40 and 2 at 1.41 Å)", "C9": "2 H at 1.09 Å (108° apart), 1 N at 1.47 Å and 1 C at 1.51 Å (N–C–C 110°)", "C10 and C11": "1 N at 1.34 to 1.40 Å, 1 C at 1.40 to 1.42 Å (N–C–C 111 to 128°) and 1 S at 1.67 to 1.75 Å", "H1, H2, H3, H4, H5, H6, H7, H8, H9, H10 and H11": "1 C at 1.09 to 1.10 Å", "N1 and N2": "1 C at 1.16 Å", "N3": "3 C (1 at 1.34, 1 at 1.40 and 1 at 1.47 Å)", "S1, S2 and S3": "2 C at 1.72 to 1.75 Å (90 to 97° apart)", "S4": "1 C at 1.67 Å"}, "lowest_mixture_of_other_formulas": [{"formula": "C", "share_of_atoms": 0.414}, {"formula": "(NH4)2S5", "space_group": "P2_1/c", "share_of_atoms": 0.323, "formation_energy_eV_per_atom": -0.3, "structure_is_from": "the Materials Project"}, {"formula": "(NH4)2S", "space_group": "Fm-3m", "share_of_atoms": 0.237, "formation_energy_eV_per_atom": -0.377, "structure_is_from": "OQMD"}, {"formula": "C3H6N6", "space_group": "P2_1/c", "share_of_atoms": 0.027, "formation_energy_eV_per_atom": -0.23}], "energy_above_that_mixture_meV_per_atom": 279}, "structure": {"cell": {"a": 7.179, "b": 8.407, "c": 12.32, "alpha": 100.69, "beta": 99.28, "gamma": 90.77}, "sites": [["C", "2i", 0.0326, 0.0609, 0.0455], ["C", "2i", 0.1159, 0.3368, 0.1789], ["C", "2i", 0.1415, 0.5162, 0.2134], ["C", "2i", 0.1615, 0.2246, 0.2435], ["C", "2i", 0.1914, 0.8509, 0.5381], ["C", "2i", 0.2147, 0.6292, 0.6318], ["C", "2i", 0.2443, 0.2557, 0.3651], ["C", "2i", 0.2409, 0.7979, 0.6405], ["C", "2i", 0.2904, 0.1645, 0.6926], ["C", "2i", 0.3139, 0.8933, 0.7452], ["C", "2i", 0.4132, 0.1166, 0.884], ["C", "2i", 0.4595, 0.9899, 0.9436], ["C", "2i", 0.4597, 0.1817, 0.6358], ["H", "2i", 0.0113, 0.5754, 0.1878], ["H", "2i", 0.2107, 0.1547, 0.4039], ["H", "2i", 0.1801, 0.5517, 0.3039], ["H", "2i", 0.1623, 0.1186, 0.6346], ["H", "2i", 0.1898, 0.365, 0.4094], ["H", "2i", 0.2529, 0.5609, 0.174], ["H", "2i", 0.2604, 0.2803, 0.741], ["H", "2i", 0.3983, 0.2715, 0.3769], ["H", "2i", 0.4146, 0.7784, 0.3021], ["H", "2i", 0.4337, 0.2716, 0.5825], ["H", "2i", 0.4889, 0.0672, 0.5848], ["N", "2i", 0.1519, 0.8835, 0.45], ["N", "2i", 0.1876, 0.4901, 0.6204], ["N", "2i", 0.3329, 0.0557, 0.7728], ["S", "2i", 0.0257, 0.2635, 0.039], ["S", "2i", 0.1243, 0.0226, 0.1764], ["S", "2i", 0.3987, 0.7995, 0.858], ["S", "2i", 0.437, 0.3143, 0.9383]], "relaxed_in": "r²SCAN+rVV10", "before_relaxation": {"source": "a measured one from the Crystallography Open Database", "space_group": "P-1", "cell": {"a": 7.238, "b": 8.628, "c": 12.664, "alpha": 102, "beta": 100.36, "gamma": 91.43}, "sites": [["C", "2i", 0.0322, 0.061, 0.0441], ["C", "2i", 0.1134, 0.3358, 0.1762], ["C", "2i", 0.1333, 0.5145, 0.2102], ["C", "2i", 0.1596, 0.2329, 0.2388], ["C", "2i", 0.1927, 0.8422, 0.5419], ["C", "2i", 0.2323, 0.6263, 0.6355], ["C", "2i", 0.2399, 0.2653, 0.3601], ["C", "2i", 0.2488, 0.7941, 0.6439], ["C", "2i", 0.2973, 0.1562, 0.6959], ["C", "2i", 0.319, 0.8902, 0.747], ["C", "2i", 0.4193, 0.1135, 0.8853], ["C", "2i", 0.4611, 0.9883, 0.9447], ["C", "2i", 0.462, 0.1721, 0.6394], ["H", "2i", 0.0113, 0.5576, 0.1895], ["H", "2i", 0.1745, 0.1943, 0.3945], ["H", "2i", 0.176, 0.5464, 0.29], ["H", "2i", 0.1841, 0.1114, 0.6403], ["H", "2i", 0.2231, 0.3758, 0.3935], ["H", "2i", 0.2254, 0.5556, 0.1732], ["H", "2i", 0.2702, 0.2624, 0.7353], ["H", "2i", 0.3743, 0.2467, 0.3712], ["H", "2i", 0.4246, 0.7889, 0.3052], ["H", "2i", 0.435, 0.2472, 0.5911], ["H", "2i", 0.4822, 0.0682, 0.5957], ["N", "2i", 0.148, 0.8729, 0.4563], ["N", "2i", 0.2153, 0.4908, 0.6263], ["N", "2i", 0.3406, 0.0512, 0.7751], ["S", "2i", 0.0264, 0.2614, 0.0363], ["S", "2i", 0.1228, 0.0285, 0.1746], ["S", "2i", 0.3963, 0.8006, 0.8585], ["S", "2i", 0.4538, 0.3054, 0.9398]]}}, "measured": ["Measured at 150 K: a = 7.238 Å, b = 8.628 Å, c = 12.664 Å, α = 102.00°, β = 100.36° and γ = 91.43° (CrystEngComm, 2016; COD 7224990). The relaxed volume is 5.1% smaller. In the measured cell, the relaxed fractional coordinates put every atom but H within 0.20 Å of its measured place, and every H within 0.46 Å. A measured place of H is often rough, above all where it was found with X-rays, which hardly see H and put it too near the atom that it is bonded to."], "notes_on_the_results": {"notes": ["DFT reaches this structure both by itself and after a learned potential has taken the relaxation's first steps. No distortion of lower symmetry was looked for, except any that an order of spins or orbitals brings, so the crystal may be unstable against one.", "The states at the Fermi level are averaged over about 0.1 eV. Its bands overlap so little that this average may be what gives it most of them, so they and the Sommerfeld coefficient are only rough.", "Its volume ends 5% smaller than in the measured structure from which it began. The calculation leaves out thermal and zero-point expansion.", "The strongest bonds, judged by their lengths, form separate C₁₆H₁₀N₆S₄ and C₁₀H₁₂S₄ groups, and the shortest contact between those is H–H at 2.21 Å. That joins two of one kind of part, and not parts of different kinds. Between atoms other than H it is C–N at 3.09 Å.", "No moments survive from a start with parallel spins.", "Any gap is under 0.05 eV, as the valence and conduction bands touch or nearly do. They are at most 0.02 eV apart.", "Its bands, in r²SCAN+rVV10, touch or overlap only slightly, and that functional can close a real gap."]}, "run_times": {"relaxation_and_ground_state": ["The learned potential PET-MAD, first guess at the structure, which DFT may not use (62 atoms): 55 s on 4 vCPUs (AMD EPYC).", "r²SCAN+rVV10 single point, 4 runs (62 atoms): from 22 s (18 k-points, spin-polarised) to 64 s (60 k-points, spin-polarised, light settings) on 16 vCPUs, summing to 2.5 min.", "r²SCAN+rVV10 relaxation, 4 runs (62 atoms): from 35 s (24 k-points, 11 steps) to 1.7 min (60 k-points, 15 steps) on 16 vCPUs, summing to 4.3 min.", "r²SCAN+rVV10 single point with band energies, 3 runs (62 atoms, 72 k-points): from 34 s (bands at 60 k-points) to 41 s (bands at 195 k-points) on 16 vCPUs, summing to 1.9 min.", "Together these used 2.4 vCPU-hours."]}}